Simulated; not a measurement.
{"material": "amorphous SiO₂/largely crystalline HfO₂ with an oxide layer of 75% Ti and 25% Eu", "family": "dipole layers between amorphous silica and largely crystalline hafnia", "design": {"dopant": "Eu", "codopant": "Ti", "share": 75}, "added_cations_1e14_per_cm2": {"Eu": 1.81, "Ti": 5.44}, "method": "Learned potentials made this structure. NEP89 quenched the two films, and PET-MAD relaxed them, and then, with every mass set to 25 u, melted the middle of the stack at 5000 K, held it at 3200 K for 4.5 ps, cooled it to 1400 K in 9 ps and then to 100 K, and relaxed it. r²SCAN in VASP at 420 eV (PAW, Γ point, dipole correction) then relaxed it for up to 12 steps, towards 0.12 eV/Å. Atoms tagged 0 stayed where the potentials put them, and those tagged 2 moved as one body. A threshold shift is the vacuum step of a blank, which is the same stack with a layer of HfO₂, less this stack's. The learned potential is poor for open 4f shells, so it melted Y in place of Eu, and only the DFT relaxation tells the two apart. There Eu is trivalent, with its 4f electrons held in the core, so their levels are left out of the gap. Our DFT code has no PAW file of Eu, Gd or Yb with 4f in the core, so VASP calculated these cells. The undoped ones are our DFT code's.", "check_against_measurements": "This method missed its check: for six elements, differences between mean shifts were 0.32 V off, where 0.25 was allowed and predicting no change gives 0.44. That supports a large change's direction, and not its size. The other quantities are unchecked. No measured shift was compared for Eu. Measured with Ti alone, in other stacks: about +0.25 V for 1 nm of its oxide (Maeng et al., Applied Physics Letters 96, 082905, 2010).", "limits": "There is no silicon channel, gate metal or fixed charge, and the layer was put at the interface by hand. The potentials have no explicit long-range electrostatics. PET-MAD's energies favour large dipoles more than r²SCAN's do, so it probably exaggerates differences between layers. The slab's free faces can set its gap. The melt's height is fixed by an assumed volume for each oxide, which the added thickness mostly repeats.", "note": "This is one small glass. Its step scatters from glass to glass by 0.6 to 1.2 V, depending on the layer, so only the mean of many is a prediction. A state's shares are of its weight inside VASP's PAW spheres, and another division would give other shares.", "zero_of_the_shifts": "The blank only adds HfO₂ to HfO₂, which should shift nothing, yet its vacuum step lies 0.26 ± 0.05 V from that of the stack with no layer, for an unknown cause. So the zero of these shifts is unsure by about that much, and those from the blank were mostly more negative than the measured ones. This layer's mean shift is negative from the blank and positive from the stack with no layer, so the calculation doesn't show which way it moves a threshold.", "threshold_shift_of_all_cells_V": {"mean": -0.197, "standard_error": 0.057, "cells": 125, "mean_from_the_stack_with_no_layer": 0.061}, "r2SCAN": {"vacuum_step_hafnia_less_silica_eV": -1.336, "slab_gap_eV": 3.066, "highest_filled_state_shares": {"Si": 0.0, "O": 0.91, "Hf": 0.08, "Eu": 0.01, "Ti": 0.01}, "lowest_empty_state_shares": {"Si": 0.0, "O": 0.07, "Hf": 0.04, "Eu": 0.0, "Ti": 0.89}, "threshold_shift_V": -0.269, "largest_force_left_eV_per_angstrom": 0.253, "dopants": {"Eu": {"effective_coordination_number": 6.32, "oxygen_bond_angstrom": 2.349, "share_of_its_oxygens_on_Si": 0.36, "share_of_its_oxygens_on_Hf": 0.64}, "Ti": {"effective_coordination_number": 4.74, "oxygen_bond_angstrom": 1.901, "share_of_its_oxygens_on_Si": 0.26, "share_of_its_oxygens_on_Hf": 0.74}}, "Si_O_Si_bridges": 42, "oxygens_on_one_Si": 12, "O_O_bonds": 0}, "structure_from_the_learned_potentials": {"cell_angstrom": [10.5, 10.5, 29.0], "elements": "Si Si O O Si O O Si O Si Si Si O O O O Si Si O O O O Si O O O O O Si O Si O O O O O Si O Si O Si O O O O O O O O O Si O Si Si Si Si O Si O O O O O Si Si O O O O O O Si O Hf O Hf O O O O O O O O O Hf O Hf Hf O O O O O O Hf Hf O Hf Hf O O O O O O Hf Hf O Hf Hf Hf O O Hf O Hf O O Hf O Hf O O Hf Hf O Hf O O O O O O Hf O O O O Hf O Hf O O O O Eu O Ti O Ti O O O O O O O Eu Ti Ti O O Ti O O Ti", "tags": "01100001000110100010110101011010010101101011100000010111000111101101010122212111112121121221121211112112222111212221222222221211222111221122111111111111111111111111111", "positions_angstrom": [[4.136, 7.156, 6.31], [8.238, 7.84, 13.571], [7.365, 2.983, 11.028], [8.192, 3.64, 8.628], [0.783, 10.255, 5.962], [3.46, 0.611, 8.994], [5.888, 6.121, 8.529], [4.056, 6.459, 11.577], [10.328, 5.417, 7.907], [1.398, 2.364, 6.456], [1.23, 7.497, 5.881], [2.981, 0.439, 16.974], [7.947, 7.597, 11.946], [1.045, 3.868, 6.032], [2.364, 3.147, 10.218], [9.166, 0.664, 8.827], [3.33, 0.616, 7.387], [4.938, 7.411, 8.925], [8.434, 9.357, 14.046], [4.761, 0.127, 6.847], [5.382, 2.732, 12.828], [5.142, 6.59, 12.736], [5.347, 4.935, 7.507], [3.255, 0.942, 11.491], [4.253, 4.158, 8.416], [2.687, 9.367, 16.614], [7.31, 9.97, 7.063], [1.274, 6.257, 9.863], [9.017, 6.927, 10.898], [4.71, 5.647, 6.191], [8.51, 3.762, 10.199], [0.608, 2.029, 7.837], [0.932, 1.259, 5.327], [0.897, 0.995, 10.347], [3.703, 7.352, 7.869], [4.07, 4.973, 10.961], [5.804, 9.42, 7.131], [4.86, 2.557, 10.132], [5.605, 6.392, 14.251], [8.168, 1.87, 6.682], [10.384, 1.672, 9.277], [9.794, 10.191, 6.558], [9.485, 6.904, 14.037], [5.814, 0.583, 11.008], [3.039, 4.289, 15.657], [0.265, 6.257, 5.438], [1.03, 7.616, 7.511], [5.348, 8.243, 6.063], [2.071, 10.156, 6.98], [5.714, 8.797, 8.635], [7.937, 3.423, 7.055], [9.912, 2.944, 10.201], [8.584, 0.428, 7.305], [1.915, 1.906, 11.252], [3.827, 3.773, 9.916], [1.157, 6.342, 11.503], [6.418, 3.913, 6.878], [10.377, 4.962, 6.345], [2.784, 7.264, 5.453], [4.481, 7.504, 10.439], [10.406, 7.355, 11.652], [8.05, 8.842, 18.262], [7.417, 1.448, 13.094], [0.256, 6.779, 8.676], [4.374, 1.016, 10.321], [8.686, 5.31, 10.755], [2.973, 2.084, 6.757], [9.397, 7.419, 9.362], [0.846, 8.879, 5.111], [0.712, 5.086, 12.435], [8.918, 4.305, 6.1], [6.436, 1.891, 11.86], [3.616, 0.232, 23.825], [10.235, 7.23, 22.362], [6.102, 1.981, 22.061], [2.913, 5.508, 19.836], [6.099, 5.48, 22.069], [4.809, 6.412, 19.954], [6.353, 1.735, 18.862], [4.886, 3.436, 17.833], [2.453, 3.318, 19.638], [9.556, 7.486, 16.762], [0.85, 8.978, 22.069], [3.933, 8.67, 18.781], [0.848, 5.481, 22.075], [7.008, 3.019, 14.292], [5.182, 2.582, 15.454], [2.322, 1.981, 23.454], [7.593, 7.103, 17.269], [8.864, 3.729, 23.83], [8.825, 1.986, 21.866], [6.981, 7.236, 14.489], [9.322, 2.063, 18.211], [3.578, 1.987, 21.869], [8.97, 5.05, 17.594], [10.235, 3.73, 22.358], [0.796, 2.243, 19.097], [9.111, 1.894, 15.129], [8.174, 1.978, 19.857], [4.145, 2.076, 19.431], [6.1, 8.979, 22.066], [0.712, 8.957, 18.673], [7.631, 3.974, 19.846], [3.576, 8.978, 21.873], [3.613, 3.73, 23.828], [8.822, 5.479, 21.873], [2.321, 5.479, 23.458], [9.297, 9.17, 19.739], [3.457, 5.7, 17.765], [6.031, 5.039, 19.151], [2.321, 8.979, 23.457], [3.849, 7.667, 16.97], [8.864, 0.233, 23.82], [8.862, 7.23, 23.832], [7.57, 8.978, 23.454], [1.048, 5.488, 18.662], [10.238, 0.23, 22.353], [6.423, 3.729, 23.879], [3.573, 5.479, 21.872], [7.572, 1.981, 23.45], [3.613, 7.229, 23.826], [4.988, 0.231, 22.355], [6.425, 0.232, 23.879], [1.173, 3.728, 23.885], [9.308, 5.389, 19.557], [7.57, 5.479, 23.456], [7.166, 0.454, 16.427], [9.494, 3.379, 16.565], [1.175, 0.231, 23.88], [1.172, 7.232, 23.889], [6.422, 7.231, 23.882], [9.858, 7.247, 20.265], [4.539, 0.261, 20.256], [10.352, 0.46, 20.198], [4.984, 3.73, 22.354], [8.824, 8.976, 21.871], [10.174, 3.582, 20.232], [7.525, 6.483, 19.186], [0.85, 1.982, 22.066], [4.985, 7.228, 22.356], [7.731, 0.022, 20.085], [2.495, 9.114, 19.936], [2.189, 7.271, 20.32], [1.736, 7.018, 16.43], [7.38, 3.175, 16.406], [4.875, 3.754, 20.305], [6.037, 9.813, 18.712], [1.623, 2.4, 12.729], [6.151, 1.917, 16.966], [5.838, 4.82, 14.6], [8.735, 0.15, 15.361], [4.419, 6.774, 15.262], [5.833, 8.216, 17.102], [10.227, 10.009, 16.144], [8.553, 4.266, 13.941], [4.543, 0.717, 17.474], [6.095, 5.602, 17.183], [2.577, 1.33, 15.738], [3.252, 2.541, 14.144], [4.741, 4.476, 16.278], [0.504, 8.468, 16.874], [2.318, 0.844, 18.514], [2.576, 6.86, 12.079], [10.066, 5.209, 13.89], [0.886, 3.235, 17.374], [0.298, 4.733, 15.492], [1.641, 5.196, 16.952]]}, "structure_after_r2SCAN": {"cell_angstrom": [10.5, 10.5, 29.0], "elements": "Si Si O O Si O O Si O Si Si Si O O O O Si Si O O O O Si O O O O O Si O Si O O O O O Si O Si O Si O O O O O O O O O Si O Si Si Si Si O Si O O O O O Si Si O O O O O O Si O Hf O Hf O O O O O O O O O Hf O Hf Hf O O O O O O Hf Hf O Hf Hf O O O O O O Hf Hf O Hf Hf Hf O O Hf O Hf O O Hf O Hf O O Hf Hf O Hf O O O O O O Hf O O O O Hf O Hf O O O O Eu O Ti O Ti O O O O O O O Eu Ti Ti O O Ti O O Ti", "tags": "01100001000110100010110101011010010101101011100000010111000111101101010122212111112121121221121211112112222111212221222222221211222111221122111111111111111111111111111", "positions_angstrom": [[4.136, 7.156, 6.31], [8.434, 7.272, 13.622], [7.437, 2.769, 10.956], [8.192, 3.64, 8.628], [0.783, 10.255, 5.962], [3.46, 0.611, 8.994], [5.888, 6.121, 8.529], [4.144, 6.367, 11.605], [10.328, 5.417, 7.907], [1.398, 2.364, 6.456], [1.23, 7.497, 5.881], [3.284, -0.313, 16.817], [8.006, 7.319, 12.02], [1.045, 3.868, 6.032], [2.393, 3.079, 10.232], [9.166, 0.664, 8.827], [3.33, 0.616, 7.387], [4.938, 7.411, 8.925], [8.74, 8.734, 14.178], [4.761, 0.127, 6.847], [5.549, 2.253, 12.744], [5.23, 6.348, 12.782], [5.347, 4.935, 7.507], [3.304, 0.918, 11.507], [4.253, 4.158, 8.416], [3.051, 8.607, 16.472], [7.31, 9.97, 7.063], [1.345, 6.294, 9.816], [9.088, 6.759, 10.94], [4.71, 5.647, 6.191], [8.552, 3.647, 10.185], [0.608, 2.029, 7.837], [0.932, 1.259, 5.327], [0.943, 0.91, 10.316], [3.703, 7.352, 7.869], [4.108, 4.897, 10.959], [5.804, 9.42, 7.131], [4.888, 2.507, 10.104], [5.815, 5.81, 14.184], [8.168, 1.87, 6.682], [10.424, 1.61, 9.267], [9.794, 10.191, 6.558], [9.614, 6.184, 13.904], [5.843, 0.394, 10.766], [3.289, 3.574, 15.564], [0.265, 6.257, 5.438], [1.03, 7.616, 7.511], [5.348, 8.243, 6.063], [2.071, 10.156, 6.98], [5.714, 8.797, 8.635], [7.937, 3.423, 7.055], [9.978, 2.883, 10.18], [8.584, 0.428, 7.305], [1.91, 1.845, 11.249], [3.849, 3.719, 9.905], [1.269, 6.253, 11.463], [6.418, 3.913, 6.878], [10.377, 4.962, 6.345], [2.784, 7.264, 5.453], [4.575, 7.43, 10.475], [10.474, 7.192, 11.707], [8.394, 8.033, 18.143], [7.632, 0.996, 12.824], [0.256, 6.779, 8.676], [4.393, 0.976, 10.284], [8.748, 5.158, 10.777], [2.973, 2.084, 6.757], [9.405, 7.346, 9.427], [0.846, 8.879, 5.111], [0.928, 4.868, 12.223], [8.918, 4.305, 6.1], [6.605, 1.552, 11.694], [3.936, -0.583, 23.676], [10.556, 6.415, 22.212], [6.422, 1.166, 21.912], [3.212, 4.656, 19.72], [6.42, 4.665, 21.919], [5.117, 5.644, 19.838], [6.654, 1.041, 18.749], [5.197, 2.72, 17.708], [2.734, 2.51, 19.52], [9.84, 6.72, 16.576], [1.171, 8.164, 21.92], [4.148, 7.94, 18.723], [1.168, 4.666, 21.926], [7.223, 2.455, 14.144], [5.47, 1.966, 15.33], [2.643, 1.166, 23.304], [7.899, 6.321, 17.155], [9.184, 2.914, 23.681], [9.145, 1.171, 21.717], [7.184, 6.641, 14.521], [9.621, 1.301, 18.07], [3.898, 1.172, 21.72], [9.279, 4.271, 17.481], [10.556, 2.915, 22.209], [1.096, 1.446, 18.931], [9.535, 1.106, 15.048], [8.474, 1.254, 19.719], [4.443, 1.293, 19.297], [6.421, 8.164, 21.917], [1.022, 8.082, 18.584], [7.923, 3.218, 19.721], [3.896, 8.163, 21.724], [3.934, 2.915, 23.679], [9.142, 4.664, 21.724], [2.642, 4.664, 23.309], [9.621, 8.376, 19.613], [3.774, 4.92, 17.69], [6.326, 4.279, 19.035], [2.642, 8.164, 23.307], [4.123, 6.921, 16.969], [9.184, -0.582, 23.671], [9.183, 6.415, 23.682], [7.891, 8.164, 23.305], [1.362, 4.668, 18.576], [10.559, -0.584, 22.204], [6.743, 2.914, 23.73], [3.893, 4.664, 21.722], [7.893, 1.166, 23.301], [3.933, 6.414, 23.677], [5.309, -0.584, 22.206], [6.746, -0.583, 23.73], [1.493, 2.914, 23.736], [9.602, 4.594, 19.44], [7.891, 4.664, 23.307], [7.474, -0.269, 16.471], [9.814, 2.638, 16.411], [1.496, -0.584, 23.73], [1.493, 6.417, 23.74], [6.743, 6.416, 23.733], [10.153, 6.445, 20.136], [4.921, -0.462, 20.134], [10.777, -0.396, 20.063], [5.305, 2.915, 22.205], [9.145, 8.161, 21.722], [10.447, 2.755, 20.091], [7.836, 5.69, 19.06], [1.171, 1.167, 21.917], [5.306, 6.413, 22.206], [8.124, -0.715, 19.927], [2.683, 8.224, 19.889], [2.47, 6.4, 20.258], [2.07, 6.257, 16.361], [7.715, 2.424, 16.189], [5.148, 2.985, 20.164], [6.376, 9.09, 18.562], [1.582, 2.256, 12.749], [6.43, 1.239, 16.848], [6.127, 4.228, 14.369], [9.116, -0.554, 15.519], [4.67, 5.94, 15.298], [6.108, 7.394, 17.05], [10.656, 9.314, 16.235], [8.883, 3.54, 13.784], [4.833, 0.029, 17.338], [6.459, 4.805, 17.049], [2.897, 0.545, 15.546], [3.466, 1.869, 13.964], [5.023, 3.822, 16.157], [0.819, 7.665, 16.772], [2.605, 0.11, 18.32], [2.663, 6.807, 12.088], [10.364, 4.543, 13.722], [1.19, 2.464, 17.214], [0.562, 4.056, 15.372], [1.925, 4.401, 16.819]]}, "run_times": ["melt and quench of 2 cells with the learned potential PET-MAD, 64 runs (167 atoms): 2,162 to 5,588 s each on 4 vCPUs (AMD EPYC, Intel Xeon).", "r²SCAN relaxation in VASP, 128 runs (167 atoms): 905 to 18,581 s each on 16 vCPUs (AMD EPYC, Intel Xeon).", "HSE06 single point in VASP, 4 runs (167 atoms): 1,545 to 2,309 s each on 16 vCPUs (AMD EPYC)."]}